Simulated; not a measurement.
{"formula": "Bi2O2(SeO3)", "space_group": "Aem2", "property": "point defect", "of": {"defect": "S on O's site", "site": ["O", "8d", 0.4221, 0.1452, 0.1732]}, "method": {"name": "DD-RSH-CAM supercell at one k-point, with the atoms held where r²SCAN+rVV10 left them after a search in PBEsol, and corrected for its size", "program": "VASP 6.6.1, with our DFT code for the band gap and the permittivities, and pydefect 0.10.1 for the correction", "known_error": "This sort of defect wasn't checked systematically, but donors' levels deeper than 0.1 eV were 0.4 eV from measured ones on average, and anion vacancies' 0.2 eV."}, "notes": ["VASP then ran DD-RSH-CAM on seven of the defect's structures and on the perfect cell, with the atoms held. Those are the states that were stable in r²SCAN or might become so, and the hybrid hasn't tested any other charge. The valence-band top is the perfect cell's highest level, moved by r²SCAN's step from its k-point to the true top, and the gap of 4.9 eV is DD-RSH-CAM's by our DFT code. These values leave out spin–orbit coupling, which narrows the ground state's gap by 0.34 eV. DD-RSH-CAM's share of exact exchange falls from 100% at short range to 21% at long range, which is the inverse of the crystal's electronic permittivity, and is half way between at 0.4 Å.", "An electron that might trap itself beside it wasn't sought. Only the nearest neighbours are listed, so longer bonds may be left out.", "In our tests on nine oxides of Zn, Cd or main-group metals, DD-RSH-CAM's gap was always wider than the measured one, by 0.7 eV on average. So this gap may be too wide, and levels may lie nearer one edge or both than is given.", "The remaining notes are on the crystal's structure and ground state.", "Without spin–orbit coupling, a wide gap in r²SCAN+rVV10 of an oxide of Bi is typically within about 10% of the measured edge of absorption.", "With spin–orbit coupling a gap in r²SCAN+rVV10 is usually too narrow, so it needn't be nearer the real one than the gap without."], "caution": "Some of these results are doubtful; see the notes after them.", "values": {"host_band_gap_eV": 4.88, "stable_charges": null, "transition_levels": [{"charges": "+3/0", "above_valence_band_eV": null, "below_conduction_band_eV": null}, {"charges": "0/-2", "above_valence_band_eV": 3.62, "below_conduction_band_eV": 1.26}]}, "structure": {"cell": {"a": 11.324, "b": 16.244, "c": 5.475}, "sites": [["Bi", "4c", 0.1193, 0.25, 0], ["Bi", "4c", 0.379, 0.25, 0.4682], ["Bi", "8d", 0.1113, 0.0851, 0.4653], ["Se", "8d", 0.3599, 0.0852, 0.9533], ["O", "4a", 0, 0, 0.2499], ["O", "4c", 0.2045, 0.25, 0.3635], ["O", "8d", 0.0109, 0.1625, 0.1958], ["O", "8d", 0.2301, 0.0548, 0.0796], ["O", "8d", 0.3029, 0.1565, 0.7525], ["O", "8d", 0.4221, 0.1452, 0.1732]], "relaxed_in": "r²SCAN+rVV10", "starting_structure": "a measured one from the Crystallography Open Database"}, "ground_state": {"method": "r²SCAN+rVV10", "program": "our DFT code", "energy_above_hull_meV_per_atom": 0, "magnetic_order": "none"}, "notes_on_the_results": {"notes": ["Charges from +4 to −2 were calculated, in a supercell of 96 atoms whose images lie 11.3 Å apart. There, at one mean-value k-point, away from Γ, VASP relaxed 24 defect structures with PBEsol, and then, with r²SCAN+rVV10, the best at each charge that the defect held. A relaxation stops, often at its first step in the second functional, once it is predicted to gain under 4 meV more in the first or 8 meV in the second, and that gain is counted. One that runs out of steps may have up to 50 meV left. The size correction (after Kumagai and Oba) uses a static permittivity taken as 14 to 117 by axis. In our DFT code's perturbation theory with r²SCAN a polar vibration is too near zero in frequency to fix the permittivity, and that vibration is taken as real and very soft. Of three sites it is on the one that is lowest at a charge of 0, by 0.08 and 1.08 eV in PBEsol. Its other charges were started only there, and on another site its levels may differ. Of the six sites that O has, only three were calculated.", "The study in r²SCAN has these doubts. The closed shell at a charge of +2 came out unstable beside a stable open one, from whose structure it wasn't started. So a lower form or spin of it may have been missed, and its energy and levels aren't settled. The hybrid ran only on its structures, so a level beside a charge of +2 isn't settled here either.", "As the Fermi level rises through the gap, the defect's charge seems to go from +3 to 0, then −2. (+3/0) isn't settled, and came out 1.71 eV above the valence-band top and 3.17 eV below the conduction-band bottom. It takes more than one electron at once (negative U), and there the charge +2 lies 0.50 eV higher and +1 lies 0.82 eV higher. (0/−2) lies 3.62 eV above the valence-band top and 1.26 eV below the conduction-band bottom. It takes more than one electron at once (negative U), and there the charge −1 lies 0.67 eV higher.", "Counting from the valence-band top, the study from r²SCAN+rVV10's energies, in HSE06's gap of 4.1 eV, has (+3/0) at 0.98 eV; (0/−2) at 2.74 eV. That puts (+3/0) 3.08 eV and (0/−2) 1.32 eV below HSE06's conduction-band bottom. Not all of that study's levels are settled.", "At a charge of 0, it has 1 Se at 2.14 Å and 1 Bi at 2.79 Å, where O had 1 Se at 1.70 Å and 1 Bi at 2.40 Å, and lies 0.5 Å off the site. At a charge of −2, it has 1 Se at 2.33 Å and 1 Bi at 2.68 Å, where O had 1 Se at 1.70 Å and 1 Bi at 2.40 Å, and lies 1.3 Å off the site, and 2 O atoms have moved 0.9 Å off their sites. At a charge of +3, with one unpaired electron and 85% of the atoms' spin on one O and one S, it has 1 O at 1.51 Å, where O had 1 Se at 1.70 Å, and lies 0.9 Å off the site, and one Se atom has moved 1.4 Å off its site.", "At a charge of +3, DD-RSH-CAM leaves a force of 2.2 eV/Å, net of any in the perfect cell, on an atom, so that state might gain up to some tenths of an eV by relaxing.", "The remaining notes are on the crystal's structure and ground state.", "The ground state's band edges weren't searched for again with spin–orbit coupling, so its gap with that may be too wide."]}, "run_times": {"this_property": ["Our DFT code, r²SCAN DFPT permittivity and Born charges with their ground state (32 atoms, 24 k-points, further k-points of its own for the field's response): 42 s on 16 vCPUs (AMD EPYC).", "Our DFT code, RPA@r²SCAN dielectric matrix at one q-point with its ground state (32 atoms, 3 k-points, 2,101 empty bands, 100 eV screening cutoff): 2.7 min on 16 vCPUs (AMD EPYC).", "Our DFT code, DD-RSH-CAM single point (32 atoms, 12 k-points): 2.5 min on 16 vCPUs (AMD EPYC).", "Our DFT code, DD-RSH-CAM's screened stand-in single point with band energies (32 atoms, 12 k-points, bands at 3 k-points): 3.6 min on 16 vCPUs (AMD EPYC).", "Our DFT code, r²SCAN single point, 2 runs (32 atoms): 33 s (24 k-points) and 1.7 min (96 k-points) on 4 vCPUs (Intel Xeon 6975P-C).", "Our DFT code, r²SCAN single point with band energies, 4 runs (32 atoms): from 38 s (24 k-points, bands at 15 k-points) to 1.9 min (24 k-points, bands at 50 k-points) on 4 vCPUs, summing to 4.9 min.", "Our DFT code, HSE06 single point with band energies (32 atoms, 12 k-points, bands at 3 k-points): 2.4 min on 16 vCPUs (AMD EPYC).", "Our DFT code, r²SCAN DFPT Γ-point phonons, permittivity and Born charges with their ground state (32 atoms, 24 k-points, further k-points of its own for the field's response): 2.2 min on 16 vCPUs (AMD EPYC).", "Our DFT code, r²SCAN DFPT Γ-point phonons with their ground state (32 atoms, 80 k-points): 7.8 min on 16 vCPUs (Intel Xeon).", "pydefect, finite-size charge corrections, 38 runs: 2 to 11 s each on 4 vCPUs (AMD EPYC), summing to 2.0 min.", "Its runs, timed or not, include those on the perfect crystal, and the semilocal search for the defect's structures."]}}